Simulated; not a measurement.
{"formula": "La4IrGe", "space_group": "P2_1/m", "property": "plasma frequency and Fermi velocity", "method": {"name": "r²SCAN", "program": "The DFT code and BoltzTraP2 26.3.1", "known_error": "In our tests on 28 metals, its plasma frequencies missed the measured ones by 13% in the median and were mostly too high, most of all in the magnets Fe and FeSn, at 1.7 and 2.6 times the measured."}, "notes": ["BoltzTraP2 interpolated the bands from 3212 irreducible k-points. The sums over the Fermi surface are at 300 K, without spin–orbit coupling. The plasma frequency is Drude's, unscreened. All electrons are taken to have one mean free path λ, which isn't calculated. Correlations that make electrons heavier are left out.", "These are the figures of the magnetic order that is given, and can change much with that order."], "caution": "The crystal's structure or ground state is in some doubt; see the notes after the results.", "structure": {"cell": {"a": 6.516, "b": 7.04, "c": 8.068, "beta": 91.32}, "sites": [["La", "2e", 0.0951, 0.25, 0.0984], ["La", "2e", 0.8649, 0.25, 0.6001], ["La", "4f", 0.413, 0.5001, 0.7738], ["Ir", "2e", 0.7072, 0.25, 0.9318], ["Ge", "2e", 0.3098, 0.25, 0.4539]], "relaxed_in": "r²SCAN", "starting_structure": "a calculated one from the Alexandria database"}, "values": {"plasma_frequency_eV": 1.92, "rms_fermi_velocity_1e5_m_per_s": 2.29, "resistivity_times_mean_free_path_1e-16_ohm_m2": 33.0, "lowest_plasma_frequency_eV": 1.81, "highest_plasma_frequency_eV": 2.0, "resistivity_times_mean_free_path_along_best_axis_1e-16_ohm_m2": 31.5, "resistivity_times_mean_free_path_along_worst_axis_1e-16_ohm_m2": 35.6, "spin_polarisation_of_current_percent": -2}, "ground_state": {"method": "r²SCAN", "program": "dft", "energy_above_hull_meV_per_atom": 83, "magnetic_order": "ferromagnetic", "kind_of_order_is_decided_in_this_method": false}, "notes_on_the_results": {"notes": ["The plasma frequency is 2.00 eV along [101], 1.95 along b and 1.81 at 11° from [10−1], with a root mean square of 1.92.", "The resistivity times λ is 31.5 × 10⁻¹⁶ Ω m² at 21° from [101], 32.2 along b and 35.6 at 9° from [10−1], with a harmonic mean of 33.0.", "The mean plasma frequency is 1.35 eV for the majority spin and 1.37 eV for the minority spin, which add in squares. In these sums the two spins have 0.45 and 0.38 states per eV and atom, with root-mean-square velocities of 2.18 and 2.42 × 10⁵ m/s. With one relaxation time, the current's spin polarisation is 2%, in favour of the minority spin.", "The remaining notes are on the crystal's structure and ground state.", "The magnetic order is undecided, since a rougher run with opposed spins, which are slight within the atomic spheres, ended near or below parallel spins and wasn't followed up. DFT often gives a metal weak moments that the real one lacks, so this one's may not be real."]}, "run_times": {"this_property": ["r²SCAN single point with band energies, 14 runs (12 atoms, 252 k-points, spin-polarised): from 72 s (bands at 320 k-points) to 5.7 min (bands at 642 k-points) on 16 vCPUs, summing to 36 min.", "BoltzTraP2, band interpolation and Boltzmann transport, 4 runs (12 atoms): from 3 s (15 bands, 63 irreducible k-points) to 9 s (16 bands, 1,134 irreducible k-points) on 4 vCPUs (AMD EPYC), summing to 19 s.", "BoltzTraP2, band interpolation and Boltzmann transport (12 atoms, 18 bands, 3,212 irreducible k-points): 32 s on 32 vCPUs (AMD EPYC).", "Together these used 9.9 vCPU-hours."]}}